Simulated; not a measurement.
{"formula": "TaTe2", "space_group": "R3m", "property": "band gap", "method": {"name": "HSE06, without phonons or spin–orbit coupling", "program": "dft", "known_error": "In our one test on a magnet of a 4d or 5d metal HSE06's gap was about 2 eV wider than the measured one, and in 44 magnetic insulators of 3d metals it missed by 0.7 eV on average."}, "notes": ["Whether the gap is direct is judged in the zone of the magnetic cell, which is 4 times as large as the crystal's primitive cell and folds its bands.", "Spin–orbit coupling, which is left out, may narrow or close this gap.", "In our tests on 257 tellurides, it took 0.2 eV off the gap in the median, and up to 0.6.", "HSE06 with spin–orbit coupling isn't set up here for magnets.", "An atomic sphere holds only a third to three quarters of a 4d or 5d ion's spin.", "The remaining notes are on the crystal's structure and ground state.", "r²SCAN+rVV10 can choose the wrong magnetic order, or give one to a crystal that really has none."], "caution": "Some of these results are doubtful; see the notes after them.", "structure": {"cell": {"a": 3.687, "c": 21.076}, "sites": [["Ta", "3a", 0, 0, 0], ["Te", "3a", 0, 0, 0.2473], ["Te", "3a", 0, 0, 0.4197]], "relaxed_in": "r²SCAN+rVV10", "starting_structure": "a calculated one from the Alexandria database"}, "values": {"band_gap_eV": 0.32, "gap_type": "indirect", "least_direct_gap_eV": 0.36, "sizes_of_the_largest_moments_within_atomic_spheres_μB": {"Ta": 0.53}}, "measured": ["Measured on TaTe2 (C2/m): band gap 0 eV (metallic, no gap)."], "ground_state": {"method": "r²SCAN+rVV10", "program": "dft", "energy_above_hull_meV_per_atom": 21, "band_gap_eV": 0.06, "band_gap_with_spin_orbit_eV": 0.0, "magnetic_order": "antiferromagnetic"}, "notes_on_the_results": {"notes": ["HSE06 can hold up moments and open a false gap in a compound of a 4d or 5d metal that is really a metal, as many ruthenates and molybdates are.", "The remaining notes are on the crystal's structure and ground state.", "The crystal lies 21 meV per atom above another structure of this formula, one from the Materials Project in space group C2/m.", "In its magnetic order, a distortion strains the crystal by up to 0.3% and shifts atoms by up to 0.01 Å, which is averaged out in the structure that is given.", "Calculated moments can open a gap as narrow as this crystal's in one that is really a metal, as r²SCAN's do in TaSe₂, though a real gap may also be wider.", "The moments vanish in a run with spin–orbit coupling, so the magnetic order that is given may exist only without it."]}, "run_times": {"this_property": ["HSE06 single point with band energies, 3 runs (12 atoms, 24 k-points, spin-polarised): from 2.4 min (bands at 14 k-points) to 3.2 min (bands at 15 k-points) on 16 vCPUs (AMD EPYC), summing to 8.0 min.", "PBEsol+U single point (12 atoms, 10 k-points, spin-polarised): 8 s on 4 vCPUs (AMD EPYC).", "HSE06 single point (12 atoms, 24 k-points, spin-polarised): 3.4 min on 16 vCPUs (AMD EPYC).", "Together these used 3.1 vCPU-hours."]}}